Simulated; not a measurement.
{"formula": "GeTe", "space_group": "Pnma", "property": "phonon spectrum", "method": {"name": "harmonic phonons by finite displacements in r²SCAN+rVV10", "program": "The DFT code for the forces and phonopy 4.13 for the dynamical matrices, with our own scripts for the force constants, their interpolation and the sums", "known_error": "In our tests of r²SCAN on insulators without moments, the highest optical frequency at Γ, without any longitudinal shift, was typically 1.3% from the measured one (91 crystals) and the entropy at 298 K 1.2% (62), with nine in ten within about 6 and 4%, but one soft polar mode was 30% too low. Those tests had phonopy's usual interpolation, and not this one, which hasn't been tested against measurement. It's least sure for the softest sound waves, which it can make too stiff or too soft, and so for the displacements, above all in layers, chains or molecules."}, "notes": ["The force constants are from frozen waves at 10 distinct wavevectors, on a superlattice that is at least 12 Å across.", "The LO–TO splitting is from Born charges and ε∞ found by perturbation theory with r²SCAN.", "The sums over the modes are given whether or not the crystal survives to each temperature, and leave out anharmonicity and thermal expansion.", "An instability between the calculated wavevectors could be missed, as could a weak one to a uniform strain.", "The Debye temperature is that of a Debye spectrum with the same mean frequency, and can lie far from the usual one, which rests on the sound waves.", "Wavevectors q are in the reciprocal axes of the conventional cell.", "The values leave out spin–orbit coupling."], "caution": "Some of these results are doubtful; see the notes after them.", "structure": {"cell": {"a": 11.815, "b": 4.14, "c": 4.635}, "sites": [["Ge", "4c", 0.1299, 0.25, 0.0945], ["Te", "4c", 0.358, 0.25, 0.9925]], "relaxed_in": "r²SCAN+rVV10", "starting_structure": "a calculated one from the Materials Project"}, "values": {"has_imaginary_modes": false, "highest_frequency_cm-1": 189, "optical_frequencies_at_gamma_cm-1": [21, 23, 48, 54, 58, 63, 65, 70, 78, 135, 136, 142, 144, 161, 163, 165, 166, 166, 171, 179, 187], "frequencies_at_zone_boundary_cm-1": {"q = (1/2, 0, 0)": [15, 15, 17, 17, 33, 33, 58, 58, 64, 64, 75, 75, 135, 135, 143, 143, 162, 162, 164, 164, 172, 172, 186, 186], "q = (0, 0, 1/2)": [37, 37, 47, 47, 58, 58, 59, 59, 71, 71, 80, 80, 152, 152, 154, 154, 169, 169, 172, 172, 185, 185, 187, 187], "q = (1/2, 0, 1/2)": [38, 38, 48, 48, 58, 58, 59, 59, 74, 74, 76, 76, 152, 152, 153, 153, 170, 170, 172, 172, 184, 184, 187, 187], "q = (0, 1/2, 1/2)": [45, 45, 45, 45, 53, 53, 56, 56, 87, 87, 90, 90, 137, 137, 141, 141, 148, 148, 154, 154, 167, 167, 171, 171], "q = (1/2, 1/2, 1/2)": [48, 48, 48, 48, 52, 52, 52, 52, 89, 89, 89, 89, 139, 139, 139, 139, 151, 151, 151, 151, 169, 169, 169, 169], "q = (0, 1/2, 0)": [53, 53, 54, 54, 80, 80, 81, 81, 88, 88, 90, 90, 150, 150, 151, 151, 164, 164, 170, 170, 174, 174, 178, 178], "q = (1/2, 1/2, 0)": [53, 53, 53, 53, 80, 80, 80, 80, 90, 90, 90, 90, 150, 150, 150, 150, 166, 166, 166, 166, 177, 177, 177, 177]}, "dispersion_cm-1": {"(ζ, 0, 0)": {"ζ = 0": [0, 0, 0, 21, 23, 48, 54, 58, 63, 65, 71, 78, 135, 136, 142, 144, 161, 163, 165, 166, 171, 171, 185, 187], "ζ = 1/8*": [5, 5, 9, 20, 23, 46, 54, 58, 63, 65, 71, 78, 135, 136, 142, 144, 161, 163, 165, 166, 171, 172, 185, 187], "ζ = 1/4*": [9, 10, 17, 20, 21, 43, 56, 58, 64, 65, 72, 77, 135, 136, 143, 144, 161, 162, 164, 165, 172, 172, 185, 186], "ζ = 3/8*": [13, 14, 17, 19, 26, 38, 57, 58, 64, 65, 73, 76, 135, 135, 143, 144, 162, 162, 164, 164, 172, 172, 186, 186], "ζ = 1/2": [15, 15, 17, 17, 33, 33, 58, 58, 64, 64, 75, 75, 135, 135, 143, 143, 162, 162, 164, 164, 172, 172, 186, 186]}, "(0, ζ, 0)": {"ζ = 0": [0, 0, 0, 21, 23, 48, 54, 58, 63, 65, 70, 78, 135, 142, 144, 161, 163, 165, 166, 166, 167, 171, 179, 187], "ζ = 1/8*": [16, 21, 31, 37, 40, 48, 50, 58, 71, 74, 76, 79, 143, 145, 146, 159, 159, 165, 166, 167, 168, 169, 177, 185], "ζ = 1/4*": [32, 39, 48, 51, 55, 60, 66, 67, 76, 81, 89, 92, 148, 149, 150, 152, 159, 163, 165, 168, 169, 170, 176, 182], "ζ = 3/8*": [45, 50, 54, 55, 69, 70, 81, 81, 83, 83, 93, 97, 148, 149, 150, 150, 162, 164, 166, 170, 172, 175, 175, 180], "ζ = 1/2": [53, 53, 54, 54, 80, 80, 81, 81, 88, 88, 90, 90, 150, 150, 151, 151, 164, 164, 170, 170, 174, 174, 178, 178]}, "(0, 0, ζ)": {"ζ = 0": [0, 0, 0, 21, 23, 48, 54, 58, 63, 65, 70, 78, 135, 136, 142, 144, 163, 164, 165, 166, 171, 179, 181, 187], "ζ = 1/8*": [13, 18, 19, 27, 27, 48, 51, 60, 64, 66, 74, 79, 138, 138, 143, 146, 164, 165, 167, 168, 170, 181, 181, 187], "ζ = 1/4*": [26, 30, 35, 36, 36, 49, 53, 64, 66, 66, 79, 81, 144, 144, 147, 149, 166, 167, 169, 170, 174, 181, 183, 188], "ζ = 3/8*": [34, 35, 44, 48, 48, 49, 63, 63, 65, 74, 77, 83, 149, 151, 151, 153, 168, 169, 171, 172, 181, 184, 185, 189], "ζ = 1/2": [37, 37, 47, 47, 58, 58, 59, 59, 71, 71, 80, 80, 152, 152, 154, 154, 169, 169, 172, 172, 185, 185, 187, 187]}}, "density_of_states": {"bin_width_cm-1": 10, "percent_of_modes": [0, 1, 2, 5, 8, 9, 6, 9, 7, 3, 0, 0, 0, 1, 13, 7, 13, 12, 4]}, "mean_frequency_cm-1": 111, "mean_frequency_by_element_cm-1": {"Ge": 124, "Te": 98}, "debye_temperature_of_the_mean_frequency_K": 214, "widest_gap_cm-1": 38, "branch_groups": [{"branches": 12, "range_cm-1": [0, 97], "kinetic_energy_percent": {"Te": 62, "Ge": 38}}, {"branches": 12, "range_cm-1": [135, 189], "kinetic_energy_percent": {"Ge": 62, "Te": 38}}], "zero_point_energy_meV_per_atom": 20.7, "vibrational_free_energy_meV_per_atom": {"50 K": 19, "100 K": 12, "200 K": -17, "298 K": -58, "600 K": -227, "1000 K": -511}, "vibrational_entropy_J_per_K_mol_atoms": {"50 K": 8.5, "100 K": 19.8, "200 K": 35.0, "298 K": 44.5, "600 K": 61.7, "1000 K": 74.3}, "isochoric_heat_capacity_J_per_K_mol_atoms": {"50 K": 12.3, "100 K": 19.7, "200 K": 23.4, "298 K": 24.2, "600 K": 24.8, "1000 K": 24.9}, "isochoric_specific_heat_at_298_K_J_per_g_K": 0.242, "mean_on_site_force_constant_N_per_m": {"Ge": 77, "Te": 93}, "rms_displacement_along_one_axis_at_298_K_Å": {"Ge": 0.137, "Te": 0.128}, "rms_displacement_along_one_axis_at_0_K_Å": {"Ge": 0.051, "Te": 0.043}, "rms_displacement_by_axis_at_298_K_Å": {"Ge": {"a": 0.144, "b": 0.126, "c": 0.141}, "Te": {"a": 0.135, "b": 0.112, "c": 0.136}}}, "measured": ["Measured on GeTe (R3m): Debye temperature 166 K (calorimetric, from liquid-helium-range heat capacity).", "Measured on GeTe (trigonal, distorted NaCl, R3m): Debye temperature 205 K (calorimetric, 3-D Debye fit to heat capacity, 50 K to room temperature).", "Measured on GeTe (R3m): Debye temperature 166 K (calorimetric, low-temperature limit).", "Measured on GeTe (R3m): heat capacity 26 J/(K·mol of atoms).", "Measured on GeTe (R3m): heat capacity 51.88 J/(mol K) (298 K).", "Measured on GeTe (R3m): heat capacity 49.8 J/(mol K) (298 K).", "Measured on GeTe (rhombohedral, R3m): highest zone-centre phonon 122 cm⁻¹ (A1 mode, Raman).", "Measured on GeTe (rhombohedral, R3m): highest zone-centre phonon 123 cm⁻¹ (A1 mode, Raman).", "Measured on GeTe (R3m): standard entropy 91.1 J/(mol K), or 45.55 J/(K·mol of atoms) (298 K).", "Measured on GeTe (trigonal, R3m): standard entropy 91 J/(mol K), or 45.5 J/(K·mol of atoms).", "Measured on GeTe (R3m): standard entropy 21.5 cal/(mol K) (298 K)."], "ground_state": {"method": "r²SCAN+rVV10", "program": "dft", "energy_above_hull_meV_per_atom": 57, "magnetic_order": "none"}, "notes_on_the_results": {"notes": ["For the interpolation, each force constant, apart from the dipoles' part, which is summed by Ewald's method, is shared among its pair's periodic images, with weights that fall as the seventh power of their distance, and the shares are then adjusted to meet Born and Huang's conditions of rotational invariance and zero stress. That leaves the modes at the superlattice's own wavevectors as they were calculated.", "The optical frequencies at Γ are without the shift of the longitudinal modes, which takes none above the highest.", "The zone's boundary is listed only where a wave doubles the cell. The softest mode there has 64% of its kinetic energy on Te and 36% on Ge, and moves the atoms mostly along c.", "The displacements are rough, since they rest on long waves that slide layers, chains or molecules past one another.", "The dispersion's lines are in the reciprocal axes of the conventional cell, and run from Γ up to the wave that doubles the primitive cell. A point with * is interpolated, which is least sure for the lowest branches, and can make a real mode imaginary, or an imaginary one real. At ζ = 0 the longitudinal modes have their shift for that direction.", "The remaining notes are on the crystal's structure and ground state.", "Started from a learned potential's guess instead, DFT relaxes the crystal into another form, with space group Pnma and 26.71 Å³ per atom, which is 15 meV per atom lower.", "The crystal lies 57 meV per atom above another structure of this formula, one from Alexandria in space group R-3m.", "Another structure of this formula, one from the Materials Project in space group R3m, lies 32 meV per atom below the crystal.", "In r²SCAN+rVV10, a gap as narrow as this crystal's is often half the real one, or less."]}, "run_times": {"this_property": ["r²SCAN+rVV10 single point (8 atoms, 256 k-points): 19 s on 4 vCPUs (AMD EPYC).", "r²SCAN+rVV10 single point, 44 runs: from 14 s (8 atoms, 256 k-points) to 92 s (32 atoms, 64 k-points) on 16 vCPUs (AMD EPYC), summing to 30 min.", "r²SCAN DFPT permittivity and Born charges with their ground state (8 atoms, 168 k-points, further k-points of its own for the field's response): 88 s on 16 vCPUs (AMD EPYC).", "phonopy, phonon spectrum and thermal properties from given force constants (8 atoms): 2 s on 4 vCPUs (AMD EPYC).", "phonopy, phonon spectrum and thermal properties from given force constants (8 atoms): 7 s on 1 vCPU (Intel Xeon).", "phonopy, phonon density of states from given force constants (8 atoms): 2 s on 1 vCPU (Intel Xeon).", "phonopy, phonon dispersion from given force constants (8 atoms): 1 s on 1 vCPU (Intel Xeon).", "Together these used 8.4 vCPU-hours."]}}